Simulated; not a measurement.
{"formula": "Tl3NpO6", "space_group": "Fm-3m", "property": "effective masses", "method": {"name": "r²SCAN without spin–orbit coupling or phonons, as the bare bands' conductivity masses, averaged over each edge's carriers at 300 K", "program": "The DFT code and BoltzTraP2 26.3.1"}, "notes": ["The distance to the next band is the least at one k-point, among the states within 0.1 eV of the edge.", "In reality an actinide's 5f bands are much changed by spin–orbit coupling and by correlation, which are left out, so the figures for any edge that is made of them are only a rough guide.", "The remaining notes are on the crystal's structure and ground state.", "The ground state's two gaps alone don't show whether spin–orbit coupling has inverted the bands.", "Where empty 5f levels set the gap, that in r²SCAN can be far narrower than a hybrid functional's, and we haven't tested it against measurement.", "With spin–orbit coupling a gap in r²SCAN is usually too narrow, unless the bands are inverted, so it needn't be nearer the real one than the gap without."], "caution": "Some of these results are doubtful; see the notes after them.", "values": {"electron_mass_mₑ": 17, "electron_density_of_states_mass_mₑ": 26, "effective_density_of_conduction_states_at_300_K_per_cm3": 3.3e+21, "conduction_bottom_at": "X", "distance_to_the_next_conduction_band_eV": 0.75, "hole_mass_mₑ": 0.6, "hole_density_of_states_mass_mₑ": 1.7, "effective_density_of_valence_states_at_300_K_per_cm3": 5.5e+19, "valence_top_at": "X", "distance_to_the_next_valence_band_eV": 0.63}, "structure": {"cell": {"a": 8.581}, "sites": [["Tl", "4a", 0, 0, 0], ["Tl", "8c", 0.25, 0.25, 0.25], ["Np", "4b", 0.5, 0.5, 0.5], ["O", "24e", 0.2653, 0, 0]], "relaxed_in": "r²SCAN", "starting_structure": "a calculated one from the Alexandria database"}, "ground_state": {"method": "r²SCAN", "program": "dft", "energy_above_hull_meV_per_atom": 102, "magnetic_order": "none"}, "notes_on_the_results": {"notes": ["HSE06 puts the conduction bottom at L, so the electrons' masses may differ from these.", "The gap of these bands, 0.37 eV, is well under HSE06's with spin–orbit coupling, 1.39, so their edges may be other states than the real ones, or have other shapes."], "on_the_method": {"known_error": "We have no test on bands as narrow as its electrons', whose masses depend strongly on the functional, and whose real carriers often hop as small polarons."}}, "run_times": {"this_property": ["r²SCAN single point with band energies, 5 runs (10 atoms, 5×5×5 k-mesh): from 5 s (bands at 20 k-points) to 15 s (bands at 107 k-points) on 4 vCPUs (Intel Xeon), summing to 53 s.", "r²SCAN single point with band energies, 2 runs (10 atoms, 5×5×5 k-mesh, bands at 320 k-points): 9 to 12 s each on 16 vCPUs (Intel Xeon).", "BoltzTraP2, band interpolation and Boltzmann transport (10 atoms, 3 bands, 275 irreducible k-points): 9 s on 4 vCPUs (Intel Xeon).", "Together these used 9.7 vCPU-minutes."]}}